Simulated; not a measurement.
{"formula": "Li4AgCl6", "space_group": "Cc", "property": "Bader charges", "method": {"name": "r²SCAN, with Bader's analysis of the density", "program": "our DFT code", "known_error": "In our tests on over 100 crystals, our DFT code's and VASP's mean charges of an element differed by 0.01 e in the median, and by about 0.3 e at most, in perchlorates, where our DFT code's match a calculation with all the electrons."}, "notes": ["Sites are numbered by element in the order of the structure's list, and are given only where an element's atoms differ by 0.05 e or more.", "A Bader charge is not an oxidation state: in a salt it's usually smaller, and in an alloy it also counts how the atoms share the space.", "Our own script averages the atoms' charges, and gives any maximum of the density on a bond between two like atoms of a non-metal or metalloid to those atoms.", "The remaining notes are on the crystal's structure and ground state.", "r²SCAN can choose the wrong magnetic order, or give one to a crystal that really has none."], "caution": "The crystal's structure or ground state is in some doubt; see the notes after the results.", "structure": {"cell": {"a": 10.794, "b": 6.894, "c": 12.66, "beta": 93.66}, "sites": [["Li", "4a", 0, 0.0241, 0], ["Li", "4a", 0.1496, 0.4631, 0.4984], ["Li", "4a", 0.1671, 0.1911, 0.7297], ["Li", "4a", 0.3498, 0.3009, 0.222], ["Ag", "4a", 0.5023, 0.1661, 0.7075], ["Cl", "4a", 0.0118, 0.0236, 0.8207], ["Cl", "4a", 0.0074, 0.2773, 0.5847], ["Cl", "4a", 0.1604, 0.2257, 0.0847], ["Cl", "4a", 0.1784, 0.4849, 0.3157], ["Cl", "4a", 0.3362, 0.3088, 0.582], ["Cl", "4a", 0.3452, 0.0158, 0.8092]], "relaxed_in": "r²SCAN", "starting_structure": "a calculated one from the Alexandria database"}, "values": {"mean_charges_e": {"Li": 0.91, "Ag": 0.85, "Cl": -0.75}, "charges_of_unlike_sites_e": {"Cl1": -0.85, "Cl2": -0.88, "Cl3": -0.7, "Cl4": -0.7, "Cl5": -0.73, "Cl6": -0.62}, "mean_basin_volumes_Å3": {"Li": 3.7, "Ag": 17.0, "Cl": 33.5}}, "ground_state": {"method": "r²SCAN", "program": "our DFT code", "energy_above_hull_meV_per_atom": 38, "magnetic_order": "antiferromagnetic"}, "notes_on_the_results": {"notes": ["The remaining notes are on the crystal's structure and ground state.", "Without a U, the gap in r²SCAN of a compound with moments on an open d shell can be several times too narrow."]}, "run_times": {"this_property": ["Our DFT code, r²SCAN single point with Bader charges (22 atoms, 96 k-points, spin-polarised): 2.2 min on 16 vCPUs (Intel Xeon)."]}}